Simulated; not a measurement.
{"formula": "PdCu2Zn8", "space_group": "Imm2", "property": "optical response and colour of a metal", "method": {"name": "r²SCAN", "program": "dft", "known_error": "In our tests on 21 metals, its reflectance near 633 nm missed the measured one by 4 percentage points in the median, but by 19 to 28 in copper, TiN and AuAl₂, and in an earlier test by 38 in VN."}, "notes": ["The spectrum is that of independent particles, without local fields or spin–orbit coupling. The free electrons' damping isn't calculated, but taken as 0.1 eV. The transitions between bands are smeared by 0.1 eV, and their lifetimes, which would smooth peaks and dips, are left out.", "A reflectance is a flat surface's at normal incidence, and the colour is that of its mirror reflection in daylight. They and ε are means over polarisations. The film is free-standing and has that mean ε, and the sunlight is AM1.5G. The sphere is far smaller than the wavelength, and a value for a range is a mean over photon energy.", "The lowest plasmon is taken as the first energy at which ε₁ rises through zero with an ε₂ under 2, or under 5 if that zero is sharp. The strongest peak of energy loss can lie far higher. Over 8 eV ε₁ often grazes zero, so the plasmon can be many eV wide, and another zero could have counted. Its energy hasn't been tested against measurement."], "structure": {"cell": {"a": 4.093, "b": 12.076, "c": 6.154}, "sites": [["Pd", "2a", 0, 0, 0], ["Cu", "4d", 0, 0.3509, 0.0544], ["Zn", "2a", 0, 0, 0.5699], ["Zn", "2b", 0, 0.5, 0.7878], ["Zn", "4d", 0, 0.166, 0.2808], ["Zn", "4d", 0, 0.1923, 0.7659], ["Zn", "4d", 0, 0.3643, 0.4762]], "relaxed_in": "r²SCAN", "starting_structure": "a calculated one from the Alexandria database"}, "values": {"unscreened_plasma_energy_of_free_electrons_eV": 6.74, "least_unscreened_plasma_energy_over_polarisations_eV": 5.52, "polarisation_of_plasmon_and_onset": "along a", "lowest_plasmon_eV": 12.82, "interband_onset_eV": null, "reflectance_percent": {"450 nm": 62, "550 nm": 63, "633 nm": 64, "650 nm": 66}, "permittivity_at_633_nm": {"ε1": -9.6, "ε2": 17}, "interband_ε2": {"0.5 eV": 129, "0.75 eV": 58, "1 eV": 29, "1.25 eV": 18, "1.5 eV": 17, "2 eV": 17, "3 eV": 14, "5 eV": 4.4}, "plasmonic_quality_−ε1/ε2_at_633_nm": 0.57, "colour_CIELAB": {"L*": 84, "a*": 0, "b*": 1, "C*": 1}, "sunlight_absorbed_by_an_opaque_piece_percent": 25, "daylight_through_a_10_nm_film_percent": 23, "width_of_hyperbolic_range_eV": 0.0, "absorption_of_a_small_sphere_in_water_um2_per_um3": {"400 to 700 nm": 15, "700 to 1350 nm": 2.9}, "mean_interband_ε2_from_800_to_2500_nm": 42}, "ground_state": {"method": "r²SCAN", "program": "dft", "energy_above_hull_meV_per_atom": 77, "magnetic_order": "none"}, "notes_on_the_results": {"notes": ["The free electrons' plasma energy is 6.74 eV (7.5 along a, 5.5 along b and 7.1 along c). The plasmon is given for light polarised along a, where the crystal conducts best. With the transitions between bands, the lowest plasmon lies at 12.82 eV, where that polarisation's ε₁ rises through zero and ε₂, with the free electrons' part, is 1.1.", "For light polarised along a, the ε₂ of the transitions between bands is already over 1 at 0.3 eV, the lowest energy that is looked at, so no onset is given. A clear window, in which it stays under 1 just above the plasmon, is looked for only where the plasmon lies under 5 eV.", "At 633 nm, depending on the polarisation, it reflects 66% along a, 67% along b and 60% along c, a contrast of 7 points.", "The absorption of a small sphere of it in water has no strong, clear peak between 0.5 and 5 eV, but rises to 118 μm² per μm³ by 5 eV. The sphere's plasmon needs ε₁ near −3.5 and a small ε₂.", "The remaining notes are on the crystal's structure and ground state.", "The crystal's relaxation began in space group C2 with 11 atoms in the primitive cell, and ended within 0.03 Å of the higher symmetry of space group Imm2."]}, "run_times": {"this_property": ["r²SCAN single point with independent-particle optics (11 atoms, 432 k-points, 131 bands, k·p interpolation between the k-points): 2.3 min on 4 vCPUs (AMD EPYC)."]}}